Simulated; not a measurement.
{"formula": "La2PdPt4Zn3", "space_group": "P-4m2", "property": "plasma frequency and Fermi velocity", "method": {"name": "r²SCAN", "program": "The DFT code and BoltzTraP2 26.3.1", "known_error": "In our tests on 28 metals, its plasma frequencies missed the measured ones by 13% in the median and were mostly too high, most of all in the magnets Fe and FeSn, at 1.7 and 2.6 times the measured."}, "notes": ["BoltzTraP2 interpolated the bands from 270 irreducible k-points. The sums over the Fermi surface are at 300 K, without spin–orbit coupling. The plasma frequency is Drude's, unscreened. All electrons are taken to have one mean free path λ, which isn't calculated. Correlations that make electrons heavier are left out."], "structure": {"cell": {"a": 4.109, "c": 11.36}, "sites": [["La", "2g", 0, 0.5, 0.2482], ["Pd", "1a", 0, 0, 0], ["Pt", "1c", 0.5, 0.5, 0.5], ["Pt", "1d", 0, 0, 0.5], ["Pt", "2g", 0, 0.5, 0.8464], ["Zn", "1b", 0.5, 0.5, 0], ["Zn", "2g", 0, 0.5, 0.6279]], "relaxed_in": "r²SCAN", "starting_structure": "a calculated one from the Alexandria database"}, "values": {"plasma_frequency_eV": 3.42, "rms_fermi_velocity_1e5_m_per_s": 4.55, "resistivity_times_mean_free_path_1e-16_ohm_m2": 21.7, "lowest_plasma_frequency_eV": 3.08, "highest_plasma_frequency_eV": 3.57, "resistivity_times_mean_free_path_along_best_axis_1e-16_ohm_m2": 20.6, "resistivity_times_mean_free_path_along_worst_axis_1e-16_ohm_m2": 24.4}, "ground_state": {"method": "r²SCAN", "program": "dft", "energy_above_hull_meV_per_atom": 76, "magnetic_order": "none"}, "notes_on_the_results": {"notes": ["The plasma frequency is 3.57 eV in the ab plane and 3.08 along c, with a root mean square of 3.42. On their own k-mesh, these sums have 0.41 states per eV and atom at the Fermi level.", "The resistivity times λ is 20.6 × 10⁻¹⁶ Ω m² in the ab plane and 24.4 along c, with a harmonic mean of 21.7."]}, "run_times": {"this_property": ["r²SCAN single point with band energies (10 atoms, 256 k-points, bands at 50 k-points): 34 s on 4 vCPUs (Intel Xeon).", "r²SCAN single point with band energies, 4 runs (10 atoms, 256 k-points): from 9 s (bands at 115 k-points) to 41 s (bands at 320 k-points) on 16 vCPUs, summing to 93 s.", "BoltzTraP2, band interpolation and Boltzmann transport, 3 runs (10 atoms, 8 bands): from 5 s (50 irreducible k-points) to 6 s (270 irreducible k-points) on 4 vCPUs (AMD EPYC), summing to 17 s.", "Together these used 28 vCPU-minutes."]}}